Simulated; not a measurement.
{"formula": "NaTlSnBr6", "space_group": "P-31c", "property": "electric field gradients and quadrupole couplings", "method": {"name": "r²SCAN+rVV10", "program": "dft", "known_error": "In our tests on 74 crystals, 83 quadrupole couplings of various elements lay typically 10% from the measured ones, and within 25% four times in five, though small ones can be far off."}, "notes": ["The gradients are for atoms at rest. Vzz is the tensor's principal value of largest size. A coupling is the size of eQVzz/h, for the isotope's tabulated quadrupole moment Q (Stone, IAEA, INDC(NDS)-0833, 2021).", "Spin–orbit coupling is left out, which can move the gradients at and beside Tl and Sn. In our tests it moved some heavy elements' by next to nothing, and Bi's in Bi₂Se₃ by over half.", "We haven't compared a gradient at Tl with measurement, so the known error doesn't cover it.", "The remaining notes are on the crystal's structure and ground state.", "Without spin–orbit coupling, the gap in r²SCAN+rVV10 of a halide of Tl or Pb is typically about 10% too narrow."], "structure": {"cell": {"a": 7.278, "c": 13.369}, "sites": [["Na", "2c", "1/3", "2/3", 0.25], ["Tl", "2b", 0, 0, 0], ["Sn", "2d", "2/3", "1/3", 0.25], ["Br", "12i", 0.0313, 0.3837, 0.6349]], "relaxed_in": "r²SCAN+rVV10", "starting_structure": "a calculated one from the Alexandria database"}, "values": {"sites": {"Na": {"Vzz_1e21_V_per_m2": 0.25, "asymmetry": 0.0, "isotope": "23Na", "quadrupole_coupling_size_MHz": 0.623, "highest_NQR_line_MHz": 0.311}, "Tl": {"Vzz_1e21_V_per_m2": -0.53, "asymmetry": 0.0}, "Sn": {"Vzz_1e21_V_per_m2": -0.2, "asymmetry": 0.0}, "Br": {"Vzz_1e21_V_per_m2": 38.6, "asymmetry": 0.22, "Vzz_axis": "towards a neighbouring Sn", "isotope": "79Br", "quadrupole_coupling_size_MHz": 288, "highest_NQR_line_MHz": 145}}}, "ground_state": {"method": "r²SCAN+rVV10", "program": "dft", "energy_above_hull_meV_per_atom": 50, "magnetic_order": "none"}, "notes_on_the_results": {"notes": ["By Löwdin's projections, Br's p orbital along the axis of Vzz holds 1.55 electrons, and the two across it 1.92 each on average. These counts move charge from anions to cations, so they compare only between sites with like neighbours, and to about 0.03 electron. In our tests such counts followed large changes of a gradient, but not always those of about 10%."]}, "run_times": {"this_property": ["r²SCAN+rVV10 single point with electric field gradients (18 atoms, 75 k-points): 9 s on 16 vCPUs (Intel Xeon).", "r²SCAN+rVV10 single point (18 atoms, 75 k-points): 15 s on 16 vCPUs (Intel Xeon).", "Together these used 6.4 vCPU-minutes."]}}